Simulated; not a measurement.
{"formula": "La3N2S", "space_group": "P-3m1", "property": "orbital make-up of the electronic states", "method": {"name": "r²SCAN, with Löwdin's projections of the states", "program": "our DFT code", "known_error": "In our tests on 61 crystals, our DFT code and VASP agreed within 0.05 eV on a centre and 1 point on a share nine times in ten, but another choice of orbitals often changes a share by 10 to 60% of itself, and typically moves a centre by 0.1 eV, or by 0.3 for an early metal's d and 0.7 for a metal's p."}, "notes": ["Our DFT code projects the states on free atoms' orbitals, made orthogonal by Löwdin's method, and our own script averages over energy, so counts and shares are approximate.", "A shell's centre is the mean energy of the middle 80% of its filled states, over all its element's atoms, and its marks are the means around their 10% and 90% points. Its count includes its share of the bonds, so a formally empty shell has one too.", "What a shell has below the lowest energy that is counted, as in the 2s bands of N, O and F, is left out, so its count can be short.", "Energies are from the Fermi level, and states are counted down to −12 eV. A shell may have gaps between its marks, so its centre is a mean and needn't be a level. Weight in a distant band can pull a mark far out, and the centre too.", "Densities of states are of both spins, and are converged to about 5%, except beside narrow peaks and in dips. Those at the Fermi level are averaged over about 0.1 eV, so beside a steep edge they take in its tail.", "The rest of the states lies in shells that aren't named, such as most elements' outer s, or in no orbital, as between the atoms. Most metals' empty p shells aren't projected on, so their neighbours' counts and shares take in part of that weight.", "The d shell of La is wide enough to take in part of the neighbours' states, so its weight in the filled states and at the Fermi level can be too high.", "The f shell of La is empty in the free atom, so its count is mixed in from other states, and its weight in the filled states and at the Fermi level depends much on the projection."], "structure": {"cell": {"a": 3.833, "c": 9.785}, "sites": [["La", "1a", 0, 0, 0], ["La", "2d", "1/3", "2/3", 0.2975], ["N", "2d", "1/3", "2/3", 0.8374], ["S", "1b", 0, 0, 0.5]], "relaxed_in": "r²SCAN", "starting_structure": "a calculated one from the Open Quantum Materials Database"}, "values": {"filled_shells": {"La 5d": {"electrons_per_atom": 1.5, "centre_eV": -2.81, "lower_mark_eV": -4.5, "upper_mark_eV": -0.4}, "La 4f": {"electrons_per_atom": 0.2, "centre_eV": -2.66, "lower_mark_eV": -4.0, "upper_mark_eV": -1.1}, "N 2p": {"electrons_per_atom": 4.0, "centre_eV": -2.68, "lower_mark_eV": -3.6, "upper_mark_eV": -2.1}, "S 3p": {"electrons_per_atom": 4.6, "centre_eV": -4.08, "lower_mark_eV": -4.8, "upper_mark_eV": -2.7}}, "states_at_the_fermi_level_per_eV_per_atom": 0.22, "mean_states_per_eV_per_atom_in_ranges_from_the_fermi_level": {"−1.5 to 0 eV": 0.11, "−0.3 to 0 eV": 0.21, "0 to 0.3 eV": 0.29, "0 to 1.5 eV": 0.44}, "shares_at_the_fermi_level_percent": {"La 5d": 81, "La 4f": 10, "N 2p": 4, "S 3p": 2, "the rest": 2}, "states_at_the_fermi_level_per_eV_per_atom_of_its_element": {"La 5d": 0.36, "La 4f": 0.045, "N 2p": 0.026, "S 3p": 0.032}}, "ground_state": {"method": "r²SCAN", "program": "our DFT code", "energy_above_hull_meV_per_atom": 0, "magnetic_order": "none"}, "notes_on_the_results": {"notes": ["Within 1.5 eV of the Fermi level the density of states, per eV and atom and averaged over about 0.1 eV, is highest (0.69) at the upper end of that range. Unaveraged, it is under 0.002, as in a gap or a very light band, from about −1.68 to −1.08 eV."]}, "run_times": {"this_property": ["Our DFT code, r²SCAN single point with density of states (6 atoms, 484 k-points, 2,800-point k-mesh for the density of states): 11 s on 16 vCPUs (AMD EPYC)."]}}